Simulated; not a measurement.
{"step": "MoO2(NH)Cl2* → MoO2(HCl)NCl*", "face": "β-Mo₂N(001)", "about": "Part of a network of reactions for the thermal atomic layer deposition of Mo2N on itself. The slab was cut from the crystal at rev-vdW-DF2's lattice (a = 4.244, c = 7.987 Å), and is 10.3 Å thick, with its lowest 67% of atoms held and Mo and N outermost. In rev-vdW-DF2 it had the lowest surface energy of 12 endings with the film's own formula, of 8 low-index faces that aren't polar, each in its smallest cell. In rev-vdW-DF2's tests of this slab with Cl, CO and an adatom, a finer k-mesh than the energies' moved an energy of adsorption by up to 0.03 eV (1.3%), a wider cell (where the site was the same) by 0.01 eV (0.4%), and more held layers by 0.01 eV (0.6%), where the percentages are of those energies' mean size. In rev-vdW-DF2 3.5% of the bulk crystal's phonon modes are imaginary, down to 125i cm⁻¹, so it may distort, though this slab didn't. By that functional's static energies this ending would take up more N wherever the film is stable, so a lone fragment here binds to a face that would probably be partly covered. Vibrations are taken on a rigid slab, so by the reduced mass the stretch of a bond to one of its N, other than H's, can be a quarter or more too low. The film is taken to be this form of the crystal, though it may grow in another, or be amorphous.", "method": "Plane-wave PAW DFT in our DFT code. rev-vdW-DF2 made the structures and vibrations, from starts that learned potentials proposed, and r²SCAN+rVV10, optB88-vdW and RPBE are single points on those structures. optB88-vdW is close kin to rev-vdW-DF2, so their agreement shows little, and RPBE has no dispersion, so it binds large fragments too weakly. A star marks what is adsorbed. Each fragment is alone in its cell on a clean face, where a film that grows is crowded and rough. Energies are electronic, with no zero-point energy unless they say so. The slab is Mo72N36, with its lowest 72 atoms held, in a cell of 1.08 nm² by 27.5 Å, with a dipole correction. Its k-mesh is 2×2 shifted for structures and 3×3 shifted for energies, which are extrapolated from a Gaussian smearing of 0.2 eV. Each energy had a search for lower electronic states. rev-vdW-DF2's also tested for a magnet, and the other methods have spin only where it found one. Wavenumbers are with the slab held still, so by the reduced mass the stretch of a bond to one of its atoms is too low, by up to about half where that atom is much the lighter. Reactants and products are each at their lowest found, and apart, from runs that aren't among those timed here. Atoms count as bonded within 1.22 times the sum of their covalent radii plus 0.1 Å, and hollows of different stacking aren't told apart.", "search": "The learned potential PET-MAD began 18 scans and 40 guesses with the bonds half made, and refined the lowest, which it also tried at 24 other places. Another learned potential climbed from 32 copies of the lowest tops. DFT tried 1 of the lowest paths, and a lower one may exist. Moves between sites and conformers are taken to be faster than the step. One calculator jumped between all these structures, which is the likely cause of any warning on its trajectory's energy.", "known_errors": ["Against 15 barriers of small molecules on Ru, Rh, Ir and NiAl, derived from measurements (three are those of functionals that match molecular beams, one of them RPBE), the mean absolute error was 0.41 eV (46% of the mean size) in rev-vdW-DF2, 0.50 (55%) in r²SCAN+rVV10, 0.35 (39%) in optB88-vdW and 0.16 (18%) in RPBE. On average rev-vdW-DF2 put the 7 from the gas 0.56 eV (77%) too low, the 5 splittings on the surface 0.29 eV (31%) too low and the 3 recombinations 0.28 eV (22%) too high. In rev-vdW-DF2, 29 differences between them of over 0.2 eV (0.87 on average) were 58% off, and 86% had the right sign. So rev-vdW-DF2 missed our pass mark (0.2 eV and 25%, with differences under 50% off and 85% right in sign). RPBE met it. Trends between faces are barely tested. No measured case had a halogen, a precursor or a large ligand, or was on Mo or a silicide.", "In all 26 whole reactions that were checked against tabulated enthalpies (of metal halides, carbonyls and RuO₄), all four methods put the way from the gaseous precursor to the film too far uphill, by a mean 1.6 to 1.9 eV a molecule (47% to 57% of the mean size). Their spread doesn't show this error, and how it's shared among the steps is unknown.", "A random 162 steps were searched again on PET-MAD alone, about three times as hard and from another seed. In rev-vdW-DF2 its top was over 0.1 eV lower (about 14% of a typical barrier) in 24, and that much higher in 11. Only 10 of the lower ones were converged saddles that lead to the products, and those were at most 0.5 eV lower.", "As a test of the program alone, VASP made r²SCAN+rVV10 single points on the same structures for 1099 steps of smaller fragments without spin. Its barriers differed from our DFT code's by a mean 0.004 eV (0.6% of their mean size), and by at most 0.03."], "outcome": "In DFT a rough band between a minimum of the reactants and one of the products showed no saddle above both, so the top is the highest minimum on it.", "top_above_the_reactants_eV": {"rev-vdW-DF2": 1.21, "r²SCAN+rVV10": 1.21, "optB88-vdW": 1.25, "RPBE": 1.16, "range": "0.09 eV, 7% of their mean size (0.04 eV without RPBE)"}, "reaction_energy_eV": {"rev-vdW-DF2": 1.26, "r²SCAN+rVV10": 1.29, "optB88-vdW": 1.27, "RPBE": 1.17, "range": "0.12 eV, 10% of their mean size (0.03 eV without RPBE)", "signs": "agree"}, "rates": {"about": "By transition-state theory, at kT/h over the highest in free energy of the top and the two sides, with no tunnelling, diffusion or count of equivalent paths. Where two fragments meet, a constant is per site, and is to be multiplied by both coverages. The adsorbate's atoms vibrate harmonically on a rigid slab, with imaginary modes and those under 50 cm⁻¹ raised to that, which understates the entropy of what is loosely bound.", "°C": [200, 300, 400], "forward": {"rev-vdW-DF2_zero_point_change_to_the_top_eV": -0.11, "rev-vdW-DF2_prefactor_over_the_top_at_300_°C_per_s": "3.3e+13", "log10_rate_constant_per_s": {"rev-vdW-DF2": [0.7, 3.0, 4.7], "r²SCAN+rVV10": [0.5, 2.8, 4.5], "optB88-vdW": [0.7, 3.0, 4.7], "RPBE": [1.7, 3.8, 5.4], "range": [1.2, 1.0, 0.9], "range_without_RPBE": [0.2, 0.2, 0.2]}}, "backward": "In every method its free energy only falls, so it's at the theory's ceiling of kT/h, about 1e13 per s."}, "in_rev-vdW-DF2": {"apart": {"MoO2(NH)Cl2*": "Mo to 4 Mo; Cl to 1 Mo; N to 1 Mo; O to 1 Mo (×2)", "MoO2(HCl)NCl*": "Mo to 4 Mo; Cl to 1 Mo; N to 1 Mo; O to 1 Mo (×2)"}, "along_the_path": {"before": {"eV_against_the_top_on_the_structures_mesh": -1.2, "parting_N4–H5_Å": 1.02, "forming_Cl2–H5_Å": 2.96, "bonded": "Mo to 4 Mo; Cl to 1 Mo; N to 1 Mo; O to 1 Mo (×2)"}, "top": {"eV_against_the_top_on_the_structures_mesh": 0.0, "parting_N4–H5_Å": 1.84, "forming_Cl2–H5_Å": 1.34, "bonded": "Mo to 4 Mo; Cl to 1 Mo; N to 1 Mo; O to 1 Mo (×2)"}, "after": {"eV_against_the_top_on_the_structures_mesh": 0.0, "parting_N4–H5_Å": 1.84, "forming_Cl2–H5_Å": 1.34, "bonded": "Mo to 4 Mo; Cl to 1 Mo; N to 1 Mo; O to 1 Mo (×2)"}}, "at_the_top": {"bonds_to_the_slab_Å": {"Mo1–Mo(s)": [2.68, 2.71, 2.72, 3.03], "Cl3–Mo(s)": [2.44], "N4–Mo(s)": [1.91], "O6–Mo(s)": [1.89], "O7–Mo(s)": [1.89]}, "own_bonds_Å": {"Mo1–Cl2": 2.82, "Mo1–Cl3": 2.62, "Mo1–N4": 1.86, "Cl2–H5": 1.34, "Mo1–O6": 1.97, "Mo1–O7": 1.97}, "bader_charge_e": -1.95, "bader_charges_e": {"Mo1": 1.57, "Cl2": -0.35, "Cl3": -0.57, "N4": -1.03, "H5": 0.36, "O6": -0.96, "O7": -0.96}, "work_function_eV": {"clean": 4.15, "with_it": 5.0}, "d_band_centre_of_the_bonded_atoms_when_clean_eV": -0.3, "largest_move_of_a_slab_atom_Å": 0.2, "wavenumbers_cm-1": "18 44 80 118 120 145 162 230 259 261 268 306 378 388 443 457 557 630 637 697 2224", "structure_Å": "Mo1 0.00 0.00 1.71; Cl2 0.50 0.49 4.44; Cl3 -1.84 -1.82 2.16; N4 1.33 1.31 1.72; H5 1.22 1.20 3.55; O6 -1.55 1.22 1.79; O7 1.21 -1.55 1.79; Mo(s) -1.63 -1.62 -0.27; Mo(s) 1.34 1.34 -0.18; Mo(s) -1.56 1.29 -0.10; Mo(s) 1.27 -1.57 -0.10"}}, "notes": ["In rev-vdW-DF2, r²SCAN+rVV10 the top lies below the reactants or the products, so the barrier is only the rise to the higher of those."], "run_times": ["a search for a fragment's poses with the learned potential PET-MAD (115 atoms): 1,411 s on 16 vCPUs (AMD EPYC).", "a search for a step's saddles with the learned potential PET-MAD (115 atoms): 1,907 s on 16 vCPUs (AMD EPYC).", "rev-vdW-DF2 search for a saddle and its ends in our DFT code, with the learned potential PET-MAD choosing the steps (115 atoms): 3,048 s on 16 vCPUs (Intel Xeon).", "rev-vdW-DF2 relaxation of a slab in our DFT code (108 atoms): 56 s on 16 vCPUs (AMD EPYC).", "rev-vdW-DF2 single point on a slab in our DFT code, with a search for lower electronic states, 3 runs (108 to 115 atoms): 31 to 1,487 s each on 16 vCPUs (AMD EPYC, Intel Xeon).", "r²SCAN+rVV10 single point on a slab in our DFT code, with a search for lower electronic states, 2 runs (108 to 115 atoms): 225 to 227 s each on 16 vCPUs (AMD EPYC).", "optB88-vdW single point on a slab in our DFT code, with a search for lower electronic states, 2 runs (108 to 115 atoms): 95 to 143 s each on 16 vCPUs (Intel Xeon).", "RPBE single point on a slab in our DFT code, with a search for lower electronic states, 2 runs (108 to 115 atoms): 51 to 122 s each on 16 vCPUs (AMD EPYC, Intel Xeon).", "searches for saddles and their ends with a learned potential, and not DFT (115 atoms): 29 s on one shared H100.", "rev-vdW-DF2 force constants of an adsorbate by finite differences in our DFT code, 2 runs (115 atoms): 908 to 981 s each on 16 vCPUs (Intel Xeon)."]}